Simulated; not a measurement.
{"formula": "Rb2U2NpS6", "space_group": "C2/m", "property": "Bader charges", "method": {"name": "r²SCAN+rVV10, with Bader's analysis of the density", "program": "our DFT code", "known_error": "In our tests on over 100 crystals, our DFT code's and VASP's mean charges of an element differed by 0.01 e in the median, and by about 0.3 e at most, in perchlorates, where our DFT code's match a calculation with all the electrons."}, "notes": ["A Bader charge is not an oxidation state: in a salt it's usually smaller, and in an alloy it also counts how the atoms share the space.", "Our own script averages the atoms' charges, and gives any maximum of the density on a bond between two like atoms of a non-metal or metalloid to those atoms.", "Electrons between the atoms, as in an electride, count as an atom's unless the density has a maximum there.", "The values leave out spin–orbit coupling.", "The remaining notes are on the crystal's structure and ground state.", "A partly filled 5f shell has several states in r²SCAN, and a calculation can end in one that is up to 0.1 eV per atom above the lowest, with another gap and another ranking of the magnetic orders.", "The ground state's moments on uranium and neptunium are the spins alone, without the orbital moments that spin–orbit coupling brings. The real moments on uranium and neptunium, and their order, may be quite different, or they may vanish.", "r²SCAN puts the filled 5f levels of uranium and neptunium too high and the empty ones too low, which can close a gap, and then makes its magnetic order unreliable.", "r²SCAN+rVV10 can give a metal moments that are too large, or that the real one lacks, and can choose the wrong order."], "caution": "The crystal's structure or ground state is in some doubt; see the notes after the results.", "structure": {"cell": {"a": 7.119, "b": 12.258, "c": 8.07, "beta": 107.02}, "sites": [["Rb", "4g", 0, 0.1662, 0], ["U", "4h", 0, 0.3344, 0.5], ["Np", "2c", 0, 0, 0.5], ["S", "4i", 0.2735, 0, 0.3103], ["S", "8j", 0.2285, 0.1702, 0.6901]], "relaxed_in": "r²SCAN+rVV10", "starting_structure": "a calculated one from the Alexandria database"}, "values": {"mean_charges_e": {"Rb": 0.82, "U": 2.02, "Np": 1.9, "S": -1.26}, "mean_basin_volumes_Å3": {"Rb": 28.9, "U": 20.8, "Np": 21.1, "S": 33.4}}, "ground_state": {"method": "r²SCAN+rVV10", "program": "our DFT code", "energy_above_hull_meV_per_atom": 8, "magnetic_order": "ferromagnetic", "kind_of_order_is_decided_in_this_method": false}, "notes_on_the_results": {"notes": ["The basins leave out 5% of the cell, where the density is under 0.001 electrons per bohr³.", "The remaining notes are on the crystal's structure and ground state.", "The magnetic order is undecided, since the states that were compared may fill their orbitals differently.", "The ground state's bands, in r²SCAN+rVV10, touch or overlap only slightly, and that functional can close a real gap.", "Spin–orbit coupling takes the ground state's density of states at the Fermi level from 0.14 to 0.00 per eV per atom."]}, "run_times": {"this_property": ["Our DFT code, r²SCAN+rVV10 single point with Bader charges (11 atoms, 294 k-points, spin-polarised): 12 min on 16 vCPUs (Intel Xeon)."]}}